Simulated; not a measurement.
{"formula": "MgTi2FeIr2Al2", "space_group": "P-4m2", "property": "Bader charges", "method": {"name": "r²SCAN, with Bader's analysis of the density", "program": "our DFT code", "known_error": "In our tests on over 100 crystals, our DFT code's and VASP's mean charges of an element differed by 0.01 e in the median, and by about 0.3 e at most, in perchlorates, where our DFT code's match a calculation with all the electrons."}, "notes": ["Sites are numbered by element in the order of the structure's list, and are given only where an element's atoms differ by 0.05 e or more.", "A Bader charge is not an oxidation state: in a salt it's usually smaller, and in an alloy it also counts how the atoms share the space.", "Our own script averages the atoms' charges, and gives any maximum of the density on a bond between two like atoms of a non-metal or metalloid to those atoms.", "Electrons between the atoms, as in an electride, count as an atom's unless the density has a maximum there.", "The values leave out spin–orbit coupling.", "The remaining notes are on the crystal's structure and ground state.", "r²SCAN puts the magnetic metals Cr, Fe and Co too low in energy beside many of their compounds, so one that has been made can seem unstable, most of all where that element is among its competing phases.", "r²SCAN can give a metal moments that are too large, or that the real one lacks, and can choose the wrong order."], "structure": {"cell": {"a": 4.316, "c": 6.178}, "sites": [["Mg", "1a", 0, 0, 0], ["Ti", "2g", 0, 0.5, 0.2642], ["Fe", "1c", 0.5, 0.5, 0.5], ["Ir", "1b", 0.5, 0.5, 0], ["Ir", "1d", 0, 0, 0.5], ["Al", "2g", 0, 0.5, 0.7382]], "relaxed_in": "r²SCAN", "starting_structure": "a calculated one from the Open Quantum Materials Database"}, "values": {"mean_charges_e": {"Mg": 1.56, "Ti": 1.36, "Fe": -0.43, "Ir": -3.55, "Al": 1.62}, "charges_of_unlike_sites_e": {"Ir1": -3.61, "Ir2": -3.49}, "mean_basin_volumes_Å3": {"Mg": 5.2, "Ti": 9.8, "Fe": 14.2, "Ir": 30.6, "Al": 7.4}}, "ground_state": {"method": "r²SCAN", "program": "our DFT code", "energy_above_hull_meV_per_atom": 51, "magnetic_order": "antiferromagnetic"}, "run_times": {"this_property": ["Our DFT code, r²SCAN single point with Bader charges (16 atoms, 392 k-points, spin-polarised): 65 s on 16 vCPUs (AMD EPYC)."]}}